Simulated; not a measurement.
{"formula": "Cu2ZnGeTe2S2", "space_group": "Fmm2", "property": "relaxed structure and formation energy", "method": {"name": "r²SCAN", "program": "dft", "known_error": "On compounds other than oxides and halides in our tests, it missed measured formation enthalpies by 0.06 eV per atom and volumes by 1.6% on average. Its competing phases and elements may have used one too. Put on one zero, their energies agreed within 0.13 meV per atom in nine of ten, but about one magnetic run in fifty ended in another state."}, "notes": ["A learned potential took the relaxation's first steps, and DFT finished it. No distortion of lower symmetry was looked for, except any that an order of spins or orbitals brings, so the crystal may be unstable against one.", "The values with spin–orbit coupling rest on a further run, with no atom moved. All the others leave it out.", "The hull is built from a list of measured and predicted phases of these elements, in the same method. Most of those were relaxed by a learned potential and then loosely by DFT, which in a few left the potential's cell as it was.", "In our tests the cohesive energies of 22 transition metals missed by 0.4 eV per atom on average, and a compound carries its elements' errors in proportion.", "The formation energy is relative to fcc Cu, hcp Zn, diamond Ge, trigonal Te and orthorhombic S₈.", "Our list of phases has no other structure of this formula, so none was compared.", "r²SCAN puts Cu's and Ag's filled d levels too high, so such a compound's gap is typically 0.6 to 1.1 eV too narrow, and can close."], "caution": "Some of these results are doubtful; see the notes after them.", "values": {"formation_energy_eV_per_atom": -0.331, "energy_above_hull_meV_per_atom": 87, "cohesive_energy_eV_per_atom": 3.28, "band_gap_eV": 0.0, "states_at_fermi_level_per_eV_per_atom": 0.03, "unenhanced_sommerfeld_coefficient_mJ_per_K2_per_mol_of_atoms": 0.07, "density_g_per_cm3": 5.36, "volume_Å3_per_atom": 22.63, "magnetic_order": "none", "formation_energy_with_spin_orbit_eV_per_atom": -0.328, "band_gap_with_spin_orbit_eV": 0.0, "states_at_fermi_level_with_spin_orbit_per_eV_per_atom": 0.019, "dimensions_of_bonding": 3, "is_polar": true, "nearest_neighbours_Å": {"Cu–S": 2.3, "Ge–S": 2.33, "Zn–S": 2.43, "Cu–Te": 2.56}, "neighbours": {"Cu": "2 S at 2.30 Å (124° apart) and 2 Te at 2.56 Å [CuS₂Te₂ tetrahedron, angles 101 to 124°]", "Zn": "2 S at 2.43 Å and 2 Te at 2.62 Å [ZnS₂Te₂ tetrahedron, angles 100 to 117°]", "Ge": "2 S at 2.33 Å (108° apart) and 2 Te at 2.57 Å [GeS₂Te₂ tetrahedron, angles 105 to 111°]", "Te": "2 Cu at 2.56 Å, 1 Ge at 2.57 Å and 1 Zn at 2.62 Å", "S": "2 Cu at 2.30 Å, 1 Ge at 2.33 Å and 1 Zn at 2.43 Å"}, "shortest_distances_of_other_pairs_Å": {"Cu–Zn": 3.68, "Cu–Ge": 3.74, "Cu–Cu": 3.96, "Zn–Ge": 3.96}, "lowest_mixture_of_other_formulas": [{"formula": "Cu5Ge2Te7", "space_group": "C2", "share_of_atoms": 0.467, "formation_energy_eV_per_atom": -0.136, "structure_is_by_analogy": true}, {"formula": "Cu2ZnGeS4", "space_group": "I-4", "share_of_atoms": 0.333, "formation_energy_eV_per_atom": -0.566, "structure_is_from": "our own calculations"}, {"formula": "ZnS", "space_group": "F-43m", "share_of_atoms": 0.167, "formation_energy_eV_per_atom": -0.982, "structure_is_from": "the Materials Project"}, {"formula": "GeTe", "space_group": "R-3m", "share_of_atoms": 0.033, "formation_energy_eV_per_atom": -0.066, "structure_is_from": "Alexandria"}], "energy_above_that_mixture_meV_per_atom": 87}, "structure": {"cell": {"a": 7.926, "b": 8.093, "c": 11.292}, "sites": [["Cu", "8b", 0.25, 0.25, 0], ["Zn", "4a", 0, 0, 0.2077], ["Ge", "4a", 0, 0, 0.7165], ["Te", "8c", 0, 0.2484, 0.3559], ["S", "8d", 0.2385, 0, 0.596]], "relaxed_in": "r²SCAN", "before_relaxation": {"source": "a calculated one from the Open Quantum Materials Database", "space_group": "Fmm2", "cell": {"a": 8.005, "b": 8.168, "c": 11.423}, "sites": [["Cu", "8b", 0.25, 0.25, 0], ["Zn", "4a", 0, 0, 0.2094], ["Ge", "4a", 0, 0, 0.7159], ["Te", "8c", 0, 0.2485, 0.3571], ["S", "8d", 0.2401, 0, 0.5958]]}}, "notes_on_the_results": {"notes": ["The states at the Fermi level are averaged over about 0.1 eV. Its bands overlap so little that this average may be what gives it most of them, so they and the Sommerfeld coefficient are only rough.", "Through its 2 Te and 2 S, Cu shares corners with 4 Cu (Cu–Te/S–Cu 101 to 123°), 4 Zn and 4 Ge. Through its 2 Te and 2 S, Zn shares corners with 8 Cu and 4 Ge. Through its 2 Te and 2 S, Ge shares corners with 8 Cu and 4 Zn.", "No lower state came from starting with parallel spins.", "It has no gap, as the valence and conduction bands overlap, by at least 0.05 eV.", "With spin–orbit coupling any gap is at most 0.02 eV."]}, "run_times": {"relaxation_and_ground_state": ["The learned potential PET-MAD, first guess at the structure, which DFT may not use (8 atoms): 13 s on 4 vCPUs (Intel Xeon).", "r²SCAN single point, 5 runs (8 atoms): from 16 s (200 k-points, light settings) to 35 s (576 k-points) on 4 vCPUs (AMD EPYC), summing to 2.2 min.", "r²SCAN relaxation (8 atoms, 200 k-points, 6 steps): 18 s on 16 vCPUs (AMD EPYC).", "r²SCAN single point with band energies, 2 runs (8 atoms, 245 k-points): 19 s (bands at 195 k-points) and 47 s (bands at 722 k-points) on 16 vCPUs (AMD EPYC).", "r²SCAN single point with band energies (8 atoms, 245 k-points, bands at 16 k-points): 22 s on 4 vCPUs (AMD EPYC).", "r²SCAN single point with density of states (8 atoms, 5×5×5 k-mesh, 10×10×10 k-mesh for the density of states): 12 s on 16 vCPUs (AMD EPYC).", "r²SCAN+SOC single point with density of states (8 atoms, 5×5×5 k-mesh, 10×10×10 k-mesh for the density of states): 87 s on 16 vCPUs (AMD EPYC).", "r²SCAN+SOC single point with band energies (8 atoms, 5×5×5 k-mesh, bands at 10 k-points): 16 s on 16 vCPUs (AMD EPYC).", "Together these used 64 vCPU-minutes."]}}